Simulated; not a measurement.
{"formula": "MgZrMo", "space_group": "P4/nmm", "property": "electric field gradients and quadrupole couplings", "method": {"name": "r²SCAN", "program": "dft", "known_error": "In our tests on 74 crystals, 83 quadrupole couplings of various elements lay typically 10% from the measured ones, and within 25% four times in five, though small ones can be far off."}, "notes": ["The gradients are for atoms at rest. Vzz is the tensor's principal value of largest size. A coupling is the size of eQVzz/h, for the isotope's tabulated quadrupole moment Q (Stone, IAEA, INDC(NDS)-0833, 2021)."], "caution": "Some of these results are doubtful; see the notes after them.", "values": {"sites": {"Mg": {"Vzz_1e21_V_per_m2": 0.22, "asymmetry": 0.0, "Vzz_axis": "along c", "isotope": "25Mg", "quadrupole_coupling_size_MHz": 1.03, "highest_NQR_line_MHz": 0.31}, "Zr": {"Vzz_1e21_V_per_m2": 0.42, "asymmetry": 0.0, "isotope": "91Zr", "quadrupole_coupling_size_MHz": 1.78, "highest_NQR_line_MHz": 0.533}, "Mo": {"Vzz_1e21_V_per_m2": 1.68, "asymmetry": 0.0, "isotope": "95Mo", "quadrupole_coupling_size_MHz": 0.893, "highest_NQR_line_MHz": 0.268}}}, "structure": {"origin_choice": 2, "cell": {"a": 3.185, "c": 11.99}, "sites": [["Mg", "2c", 0.25, 0.25, 0.0896], ["Zr", "2c", 0.25, 0.25, 0.7152], ["Mo", "2c", 0.25, 0.25, 0.4403]], "relaxed_in": "r²SCAN", "starting_structure": "a calculated one from the Alexandria database"}, "ground_state": {"method": "r²SCAN", "program": "dft", "energy_above_hull_meV_per_atom": 82, "magnetic_order": "none"}, "notes_on_the_results": {"notes": ["At Zr and Mo, a coarser mesh of k-points may change the gradient by up to a quarter, or by 0.04 × 10²¹ V/m² where it is small."]}, "run_times": {"this_property": ["r²SCAN single point with electric field gradients (6 atoms, 3,240 k-points): 8 s on 16 vCPUs (AMD EPYC).", "r²SCAN single point with electric field gradients (6 atoms, 1,536 k-points): 13 s on 4 vCPUs (AMD EPYC).", "Together these used 3.0 vCPU-minutes."]}}